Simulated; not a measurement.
{"reaction": "Ti(NMe2)4(PMe3) → Ti(NMe2)4 + PMe3", "what": "Loss of PMe3 from tetrakis(dimethylamido)(trimethylphosphine)titanium as a neutral molecule, in the gas", "ligands": {"NMe2": "dimethylamido", "PMe3": "trimethylphosphine"}, "about": "Each species is calculated as one uncharged molecule in vacuum, in its lowest form found, whatever its form in a real solid, liquid or vapour. Molecules are chosen to fill series, and some have never been made.", "series": ["Loss of PMe3 from M(NMe2)4(PMe3) as a neutral molecule, in the gas", "Loss of L from Ti(NMe2)4L as a neutral molecule, in the gas", "Loss of PMe3 from Ti(PMe3)Z4 as a neutral molecule, in the gas"], "method": {"program": "The DFT code, in Gaussian basis sets, with all electrons and scalar relativity (X2C).", "structures": "Shapes, conformers and spins were searched with the learned potential OrbMol-v2. The lowest few of each spin were then relaxed in PBE0-D3(BJ), which also gave the harmonic vibrations. That used x2c-TZVPPall on C and H, and the energies' basis on other atoms.", "energies": "Single points on those structures, each with a search for lower electronic states, in x2c-TZVPPall (quadruple zeta from K on) with added diffuse functions, and with no counterpoise correction. Open shells are unrestricted, and so is a singlet where that lowers it. Each species has the spin that is lowest in ωB97M-V, which is the main method. ωB97M(2) is a double hybrid.", "thermal_terms": "An ideal gas at 1 bar, of rigid rotors with PBE0-D3(BJ)'s unscaled harmonic vibrations. The entropy of modes under about 100 cm⁻¹ is damped by Grimme's formula. Only one conformer counts, so entropies and free energies of floppy molecules are rough. All the methods share these terms, and the spin–orbit shift.", "charges_and_bond_orders": "Intrinsic charges and spin populations come from the DFT code's own form of intrinsic atomic orbitals, and bond orders are Wiberg–Mayer indices in similar orbitals.", "spin_orbit_coupling": "Only degenerate radicals' first-order lowering is counted, from their PBE0 orbitals, or for a free atom from the DFT code's built-in PBE atom."}, "check_against_measurements": "This reaction counts as unchecked, as the check had too few cases like it. On 25 measured binding enthalpies of neutral ligands (mostly CO on transition metals, and amines and ethers on group 13), ωB97M-V is off by a mean of 13 kJ/mol (12%), and misses the marks that were set beforehand.", "check_of_the_search": "Of 139 random reactions that were searched again, with 2.5 times the effort and other random starts, 0 of 263 species and 2 of 32 saddles came out over 4 kJ/mol lower. The largest fall in a barrier was 41 kJ/mol (13%). The reaction enthalpies moved by a mean of 0.1 kJ/mol (0.04%). That leaves out 1 whose repeat hadn't ended.", "products_less_reactants": {"enthalpy_at_298_K_kJ_per_mol": {"ωB97M-V": 18.5, "PBE0-D3(BJ)": 24.1, "r²SCAN-D4": 17.8, "ωB97M(2)": 22.1}, "agreement": "The 4 values agree on its sign. They span 6 kJ/mol, or 34% of ωB97M-V's.", "its_parts_kJ_per_mol": {"ωB97M-V electronic energy": 23.6, "spin–orbit shift": 0.0, "PBE0-D3(BJ) zero-point energy": -5.4, "heating to 298 K": 0.3}, "PBE0-D3(BJ)_entropy_at_298_K_J_per_mol_K": 180, "ωB97M-V_Gibbs_energy_at_1_bar_kJ_per_mol": {"298 K": -35, "500 K": -72, "700 K": -107}, "D3(BJ)_dispersion's_part_of_PBE0's_value_kJ_per_mol": 42.2}, "the_broken_bond_in_PBE0-D3(BJ)": {"ligand": "PMe3", "distances_Å": {"Ti–P": 2.839}, "bond_order": 0.24, "relaxed_force_constant_N_per_m": 29, "ligand's_intrinsic_charge_e": 0.13, "ligand's_Bader_charge_e": 0.06, "electronic_energy_to_part_the_unrelaxed_fragments_kJ_per_mol": 72, "their_relaxation_afterwards_kJ_per_mol": {"the rest": -41, "the ligand": -1}}, "ceilings_on_the_rate": {"method": "A rough ceiling, as no path was searched: the equilibrium constant, times the rate at which the two products would rejoin if every collision of hard spheres 5 Å across did so, and at most kT/h. A barrier to rejoining, a change of spin or the need to line up makes the real rate lower, perhaps by powers of ten. It's the forward rate alone, in the high-pressure limit, so a small molecule at a reactor's pressure can be far slower, and a surface far faster. The rates aren't checked against measurements, and an error of 10 kJ/mol changes one 8-fold at 300 °C. The methods share their entropies, whose error can be tenfold too, and isn't in the spread.", "200 °C": "In every method it's at the cap that kT/h sets, 10^13.0 per s, so the energies don't limit it.", "300 °C": "In every method it's at the cap that kT/h sets, 10^13.1 per s, so the energies don't limit it.", "400 °C": "In every method it's at the cap that kT/h sets, 10^13.1 per s, so the energies don't limit it."}, "species": [{"species": "Ti(NMe2)4(PMe3)", "name": "tetrakis(dimethylamido)(trimethylphosphine)titanium", "formula": "C11H33N4PTi", "spin": "singlet", "starts_relaxed": {"by the learned potential": 60, "by DFT, until clearly higher": 4}, "in_PBE0-D3(BJ)": {"bonds_to_the_centre": [{"ligand": "NMe2", "count": 4, "distances_Å": {"Ti–N": 1.934}, "bond_order": 0.9, "relaxed_force_constant_N_per_m": 263, "ligand's_intrinsic_charge_e": -0.37}, {"ligand": "PMe3", "count": 1, "distances_Å": {"Ti–P": 2.839}, "bond_order": 0.24, "relaxed_force_constant_N_per_m": 29, "ligand's_intrinsic_charge_e": 0.13}], "angles_degrees": {"N–Ti–N": [95, 98, 116, 117, 122], "N–Ti–P": [80, 84, 85, 175]}, "centre's_charge_e": {"intrinsic": 1.28, "Bader": 2.12}, "dipole_moment_D": 2.91, "highest_filled_level_eV": -5.17, "orbital_gap_eV": 4.75, "zero_point_energy_kJ_per_mol": 1156.2, "entropy_at_298_K_J_per_mol_K": 742, "strongest_harmonic_infrared_bands_[cm⁻¹,km/mol]": [[992, 575], [1280, 204], [2938, 356], [2953, 669], [2981, 384]], "atoms_Å": "Ti 0.000 0.000 0.000; C -2.626 -1.379 -0.619; N -1.596 -1.044 0.322; C -1.830 -1.688 1.589; H -2.739 -2.469 -0.719; H -2.401 -0.987 -1.612; H -3.612 -0.985 -0.320; H -1.906 -2.781 1.482; H -2.772 -1.347 2.048; H -1.021 -1.477 2.288; C 0.369 -0.254 -2.990; N 0.940 -0.037 -1.691; C 2.375 0.051 -1.764; H 0.528 0.601 -3.668; H -0.706 -0.431 -2.927; H 0.814 -1.133 -3.482; H 2.808 0.140 -0.768; H 2.700 0.920 -2.358; H 2.812 -0.841 -2.240; C -0.521 1.787 2.314; N 0.206 1.571 1.094; C 1.314 2.476 0.957; H 0.113 1.640 3.203; H -0.913 2.814 2.380; H -1.367 1.102 2.390; H 0.986 3.527 0.967; H 2.039 2.367 1.778; H 1.845 2.303 0.019; C 1.954 -0.822 2.218; N 1.243 -1.081 1.002; C 1.471 -2.424 0.537; H 1.644 -1.502 3.029; H 3.040 -0.963 2.095; H 1.786 0.199 2.557; H 2.539 -2.613 0.347; H 0.931 -2.611 -0.394; H 1.137 -3.173 1.272; C -2.948 2.509 -0.183; P -1.739 1.793 -1.350; C -2.805 1.590 -2.833; C -0.774 3.263 -1.845; H -3.648 1.733 0.128; H -2.424 2.864 0.703; H -3.503 3.336 -0.631; H -3.317 2.522 -3.081; H -3.553 0.818 -2.648; H -2.200 1.282 -3.686; H -0.210 3.626 -0.987; H -0.062 2.977 -2.620; H -1.416 4.062 -2.222"}}, {"species": "Ti(NMe2)4", "name": "tetrakis(dimethylamido)titanium (TDMAT)", "formula": "C8H24N4Ti", "spin": "singlet", "starts_relaxed": {"by the learned potential": 32, "by DFT, until clearly higher": 1}, "in_PBE0-D3(BJ)": {"bonds_to_the_centre": [{"ligand": "NMe2", "count": 4, "distances_Å": {"Ti–N": 1.903}, "bond_order": 0.95, "relaxed_force_constant_N_per_m": 297, "ligand's_intrinsic_charge_e": -0.33}], "angles_degrees": {"N–Ti–N": [109, 110]}, "centre's_charge_e": {"intrinsic": 1.33, "Bader": 2.12}, "dipole_moment_D": 0.01, "highest_filled_level_eV": -5.78, "orbital_gap_eV": 5.34, "zero_point_energy_kJ_per_mol": 855.4, "entropy_at_298_K_J_per_mol_K": 607, "strongest_harmonic_infrared_bands_[cm⁻¹,km/mol]": [[601, 274], [993, 619], [1292, 217], [2964, 1028], [2997, 401]], "atoms_Å": "Ti 0.000 0.000 0.000; C -1.361 -0.550 -2.479; N -1.520 -0.034 -1.143; C -2.874 0.354 -0.856; H -2.006 -1.423 -2.659; H -1.615 0.203 -3.240; H -0.328 -0.861 -2.655; H -3.223 1.143 -1.538; H -2.958 0.728 0.165; H -3.569 -0.493 -0.962; C 0.162 -2.879 -0.083; N 0.926 -1.658 -0.118; C 2.335 -1.890 -0.283; H 0.453 -3.517 0.764; H -0.906 -2.666 0.014; H 0.300 -3.472 -0.999; H 2.879 -0.946 -0.318; H 2.549 -2.435 -1.215; H 2.746 -2.490 0.542; C 1.137 2.187 -1.745; N 1.159 1.412 -0.535; C 2.191 1.835 0.377; H 0.338 1.847 -2.404; H 2.087 2.108 -2.294; H 0.972 3.255 -1.540; H 2.161 1.245 1.298; H 3.194 1.717 -0.060; H 2.080 2.893 0.657; C -0.596 -0.659 2.886; N -0.565 0.277 1.796; C -0.994 1.596 2.184; H -0.255 -1.642 2.559; H 0.053 -0.338 3.715; H -1.610 -0.770 3.296; H -0.932 2.290 1.341; H -2.036 1.597 2.539; H -0.374 2.004 2.996"}}, {"species": "PMe3", "name": "trimethylphosphine", "formula": "C3H9P", "smiles": "CP(C)C", "spin": "singlet"}], "run_times": ["search over shapes, conformers and spins, with the learned potential OrbMol-v2, 3 runs (13 to 50 atoms): 17 to 1,397 s each on 4 vCPUs (AMD EPYC).", "PBE0-D3(BJ) relaxations and vibrations, in the DFT code (50 atoms): 1,589 s on 32 vCPUs (Intel Xeon).", "single points in four functionals, with PBE0's charges and bond orders, in the DFT code (50 atoms): 532 s on 32 vCPUs (Intel Xeon).", "PBE0-D3(BJ) relaxations and vibrations, in the DFT code (37 atoms): 271 s on 16 vCPUs (AMD EPYC).", "single points in four functionals, with PBE0's charges and bond orders, in the DFT code (37 atoms): 185 s on 16 vCPUs (AMD EPYC).", "PBE0-D3(BJ) relaxations and vibrations, in the DFT code (13 atoms): 23 s on 4 vCPUs (AMD EPYC).", "single points in four functionals, with PBE0's charges and bond orders, in the DFT code (13 atoms): 56 s on 4 vCPUs (AMD EPYC).", "PBE0-D3(BJ) single points of the two unrelaxed fragments, in the DFT code (37 atoms): 78 s on 16 vCPUs (Intel Xeon)."]}